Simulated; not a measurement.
{"formula": "LiAlGeS4", "space_group": "I-4", "property": "Bader charges", "method": {"name": "r²SCAN, with Bader's analysis of the density", "program": "our DFT code", "known_error": "In our tests on over 100 crystals, our DFT code's and VASP's mean charges of an element differed by 0.01 e in the median, and by about 0.3 e at most, in perchlorates, where our DFT code's match a calculation with all the electrons."}, "notes": ["A Bader charge is not an oxidation state: in a salt it's usually smaller, and in an alloy it also counts how the atoms share the space.", "Our own script averages the atoms' charges, and gives any maximum of the density on a bond between two like atoms of a non-metal or metalloid to those atoms.", "The remaining notes are on the crystal's structure and ground state.", "The gap in r²SCAN is typically 20 to 30% too narrow, by our tests."], "structure": {"cell": {"a": 5.556, "c": 9.741}, "sites": [["Li", "2a", 0, 0, 0], ["Al", "2c", 0, 0.5, 0.25], ["Ge", "2b", 0, 0, 0.5], ["S", "8g", 0.2281, 0.2351, 0.3684]], "relaxed_in": "r²SCAN", "starting_structure": "a calculated one, made by putting other elements into a structure from the Materials Project or the Crystallography Open Database and relaxing it with the learned potential PET-OMat"}, "values": {"mean_charges_e": {"Li": 0.89, "Al": 2.34, "Ge": 1.45, "S": -1.17}, "mean_basin_volumes_Å3": {"Li": 3.8, "Al": 5.3, "Ge": 12.9, "S": 32.1}}, "ground_state": {"method": "r²SCAN", "program": "our DFT code", "energy_above_hull_meV_per_atom": 17, "magnetic_order": "none"}, "run_times": {"this_property": ["Our DFT code, r²SCAN single point with Bader charges (7 atoms, 245 k-points): 12 s on 4 vCPUs (Intel Xeon)."]}}